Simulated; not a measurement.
{"formula": "Sr3Si5", "space_group": "Fdd2", "property": "plasma frequency and Fermi velocity", "method": {"name": "r²SCAN", "program": "The DFT code and BoltzTraP2 26.3.1", "known_error": "In our tests on 28 metals, its plasma frequencies missed the measured ones by 13% in the median and were mostly too high, most of all in the magnets Fe and FeSn, at 1.7 and 2.6 times the measured."}, "notes": ["BoltzTraP2 interpolated the bands from 259 irreducible k-points. The sums over the Fermi surface are at 300 K, without spin–orbit coupling. The plasma frequency is Drude's, unscreened. All electrons are taken to have one mean free path λ, which isn't calculated. Correlations that make electrons heavier are left out."], "caution": "Some of these results are doubtful; see the notes after them.", "values": {"plasma_frequency_eV": 0.88, "rms_fermi_velocity_1e5_m_per_s": 2.14, "resistivity_times_mean_free_path_1e-16_ohm_m2": 153, "lowest_plasma_frequency_eV": 0.69, "highest_plasma_frequency_eV": 0.96, "resistivity_times_mean_free_path_along_best_axis_1e-16_ohm_m2": 129, "resistivity_times_mean_free_path_along_worst_axis_1e-16_ohm_m2": 232}, "structure": {"cell": {"a": 6.149, "b": 18.677, "c": 14.27}, "sites": [["Sr", "8a", 0, 0, 0], ["Sr", "16b", 0.0311, 0.1699, 0.5061], ["Si", "8a", 0, 0, 0.5818], ["Si", "16b", 0.0307, 0.1585, 0.0829], ["Si", "16b", 0.0301, 0.1696, 0.9177]], "relaxed_in": "r²SCAN", "starting_structure": "a calculated one from the Alexandria database"}, "ground_state": {"method": "r²SCAN", "program": "dft", "energy_above_hull_meV_per_atom": 29, "magnetic_order": "none"}, "notes_on_the_results": {"notes": ["The plasma frequency is 0.96 eV along a, 0.96 along c and 0.69 along b, with a root mean square of 0.88. On their own k-mesh, these sums have 0.16 states per eV and atom at the Fermi level.", "The resistivity times λ is 129 × 10⁻¹⁶ Ω m² along c, 132 along a and 232 along b, with a harmonic mean of 153.", "In this method it has few carriers, whose number rests on a slight overlap of the bands, so these figures are only rough.", "The remaining notes are on the crystal's structure and ground state.", "Another structure of this formula, one built by analogy with a form of Yb₃Si₅, in space group P-62m, lies 17 meV per atom below the crystal.", "The ground state's bands, in r²SCAN, touch or overlap only slightly, and that functional can close a real gap."]}, "run_times": {"this_property": ["r²SCAN single point with band energies, 5 runs (16 atoms, 160 k-points): from 11 s (bands at 44 k-points) to 48 s (bands at 320 k-points) on 16 vCPUs, summing to 2.9 min.", "BoltzTraP2, band interpolation and Boltzmann transport, 3 runs (16 atoms, 5 bands): from 3 s (44 irreducible k-points) to 3 s (259 irreducible k-points) on 4 vCPUs (Intel Xeon), summing to 9 s.", "Together these used 46 vCPU-minutes."]}}